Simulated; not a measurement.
{"formula": "BaPt2Au", "space_group": "R-3m", "property": "electric field gradients and quadrupole couplings", "method": {"name": "r²SCAN", "program": "dft", "known_error": "These runs use's own PAW data, which differ from the ground state's."}, "notes": ["The gradients are for atoms at rest. Vzz is the tensor's principal value of largest size. A coupling is the size of eQVzz/h, for the isotope's tabulated quadrupole moment Q (Stone, IAEA, INDC(NDS)-0833, 2021).", "Spin–orbit coupling is left out, which can move the gradients at and beside Pt and Au. In our tests it moved some heavy elements' by next to nothing, and Bi's in Bi₂Se₃ by over half.", "We haven't compared a gradient at Pt with measurement, so the known error doesn't cover it."], "caution": "Some of these results are doubtful; see the notes after them.", "structure": {"cell": {"a": 4.664, "c": 16.206}, "sites": [["Ba", "3a", 0, 0, 0], ["Pt", "6c", 0, 0, 0.1818], ["Au", "3b", 0, 0, 0.5]], "relaxed_in": "r²SCAN", "starting_structure": "a calculated one from the Alexandria database"}, "values": {"sites": {"Ba": {"Vzz_1e21_V_per_m2": -14.1, "asymmetry": 0.0, "isotope": "137Ba", "quadrupole_coupling_size_MHz": 80.6, "highest_NQR_line_MHz": 40.3}, "Pt": {"Vzz_1e21_V_per_m2": 31.3, "asymmetry": 0.0}, "Au": {"Vzz_1e21_V_per_m2": 38.6, "asymmetry": 0.0, "Vzz_axis": "along c", "isotope": "197Au", "quadrupole_coupling_size_MHz": 510, "highest_NQR_line_MHz": 255}}}, "ground_state": {"method": "r²SCAN", "program": "dft", "energy_above_hull_meV_per_atom": 71, "magnetic_order": "none"}, "notes_on_the_results": {"notes": ["By Löwdin's projections in the DFT code, Au's d orbitals hold 9.62 electrons, and dxy + dx²−y² − (dxz + dyz)/2 − dz² is −0.13, with z along the axis of Vzz. These counts move charge from anions to cations, so they compare only between sites with like neighbours, and to about 0.03 electron. A positive imbalance makes Vzz more positive, but uneven p orbitals, which aren't counted, often outweigh it.", "The gradient at Pt is what is left of large parts that cancel.", "The gradient at Au is less sure than the known error says. Those of linear gold(I) were 11 to 38% too small, and those of square-planar gold(III) up to 1.9 mm/s off, most of all where the measured one is near zero.", "At Ba and Pt, a coarser mesh of k-points may change the gradient by up to a quarter, or by 0.04 × 10²¹ V/m² where it is small."]}, "run_times": {"this_property": ["r²SCAN single point with electric field gradients (4 atoms, 12,348 k-points): 77 s on 4 vCPUs (Intel Xeon).", "r²SCAN single point with electric field gradients on a coarser k-mesh as a check (4 atoms, 4,500 k-points): 2.2 min on 4 vCPUs (Intel Xeon).", "r²SCAN single point (4 atoms, 1,960 k-points): 36 s on 4 vCPUs (Intel Xeon).", "Together these used 16 vCPU-minutes."]}}